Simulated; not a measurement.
{"step": "Ge–H → bare Ge + H in a nearby bond", "site": "a dangling bond on Ge, backed by two Si and one Ge", "place": "0.9 Å into the Si₀.₇₅Ge₀.₂₅ from interface 1, relaxed Si₀.₇₅Ge₀.₂₅(001) under SiO₂", "stack": "SiO₂ on relaxed Si₀.₇₅Ge₀.₂₅(001)", "series": ["H that leaves one passivated site, to end in a nearby bond (at H106, a dangling bond on Ge, backed by two Si and one Ge) in a stack of SiO₂ on relaxed Si₀.₇₅Ge₀.₂₅(001), by the charge", "the step X–H → bare X + H in a nearby bond (X is the site's own atom), at the dangling bonds in a stack of SiO₂ on relaxed Si₀.₇₅Ge₀.₂₅(001)", "X–H → bare X + H in a nearby bond (X is the site's own atom), at the dangling bond that H106 leaves in a stack of SiO₂ on relaxed Si₀.₇₅Ge₀.₂₅(001), and in stacks of the same bonding, by the channel's share of Ge"], "model": "The clean cell has 212 atoms and is 11.0 × 11.0 Å in the plane. It repeats 18 Å of Si₀.₇₅Ge₀.₂₅ and 12 Å of amorphous SiO₂, with no vacuum. In the plane the Si₀.₇₅Ge₀.₂₅ has r²SCAN's lattice constant (a = 5.495 Å). The alloy is ordered, but its atoms that bond to the film's anions are all Si, and those that bear H are Ge. Its band edges are those of a 16-atom cell of another order, which in r²SCAN lay within 0.06 eV (about 10% of the gap) of the mean of six random 64-atom ones. The film is one small, fully bonded network of about 2.3 g/cm³, which stands in for the glass. The channel's atoms with one, two and three bonds to O number 5, 2 and 1 at interface 1, and 4, 3 and 2 at interface 2. The cell has the bonds of a model of SiO₂ on relaxed Si₀.₅Ge₀.₅(001). That is one of 48 networks that were annealed by switching bonds under a model of springs, with four H atoms on chosen sorts of site. The learned potential PET-MAD relaxed the lowest, and r²SCAN chose among eight for a low energy, a clean gap, a small field in the channel and a usual density. The cell was aged until 47 anneals and pushes with PET-MAD proposed nothing that r²SCAN put 0.01 eV lower. r²SCAN then relaxed its atoms and its period. A real interface has many local structures, and this is only one. The alloy's order has two planes of pure Si and two of half Ge in turn, which a trend with depth will follow.", "method": "Plane-wave PAW DFT in our DFT code, with waves that fade out about a cutoff of 510 eV and end at 561, the one k-point (¼, ¼, ¼) and 0.01 eV of Gaussian smearing. A model of springs sketched routes for this step, with its possible partners and the sides from which they meet. A learned potential followed those, and proposed 3 routes. The meta-GGA r²SCAN took a single point at each one's top, and relaxed the ends of each, with all atoms free in a fixed lattice. It ran a climbing-image nudged elastic band of five inner images on 2 of them, and the one with about the lowest top is given, with a preference for the named bonds and for low ends. The screened hybrid HSE06 then relaxed that route's ends and band again. The values in the double range-separated hybrid HISS are single points on HSE06's structures. The values in the GGA RPBE are single points on r²SCAN's structures. The periodic images of each stage's fitted dipole are removed by this study's own model of layered dielectrics. Every functional's start, top and end were solved with a search for lower electronic states. This is one step at one site of one model, and another mechanism can be lower. The energies have no vibrations, tunnelling or temperature.", "known_errors": "Against 10 measured activation energies of H₂'s reaction with dangling bonds and of the H's loss, with zero-point terms, HSE06 was 0.35 eV off on average (16% of their size). That missed our marks, but beat predicting no change between like cases. The others' mean misses were: HISS 0.36 eV (17%), r²SCAN 0.39 eV (18%). At the Si and Ge of a channel, its barriers counted from H₂ in the gas were on average 0.33 eV too low (21%), and its energies to free an H atom 0.48 eV too high (18%). Some of the measured barriers count from H₂ dissolved in the oxide, which could move that first error by 0.1 eV (6%) either way. Those are all in Si, SiGe, SiC or SiO₂, and no other material's, passivant's or step's energy was checked. In 162 cases drawn at random, a wider search from another seed found a top over 0.1 eV lower in r²SCAN for 11, by up to 1.05 eV (65% of its barrier). In 124 cases, VASP's r²SCAN barrier on the same structures differed by 0.01 eV on average (0.9%).", "notes": ["In HSE06 the path passes a well of at least 0.46 eV, so it is more than one step, and only one of its tops was climbed.", "In r²SCAN another route's end, with the products placed otherwise, lies 0.26 eV under this one's, so the barrier from there is that much higher."], "conventions": "The reaction energy is the end's less the start's. Each is this route's own local minimum, with the reactants or the products side by side, and their lowest form can lie well under it. Atoms keep their numbers in the clean stack, but for added ones and the site's own H, which follow those, and z runs across the layers. Each near atom is given in one periodic image, so a bond may cross the cell's edge. An IAO charge is an atom's charge in our DFT code's intrinsic atomic orbitals.", "bonds_in_HSE06": {"broken": ["Si94–Si101", "Ge102–H213"], "formed": ["Si94–H213", "Si101–H213"]}, "barrier_eV": {"HSE06": 2.19, "HISS": 2.46, "r²SCAN": 2.12, "RPBE": 1.89}, "reverse_barrier_eV": {"HSE06": 0.27, "HISS": 0.33, "r²SCAN": 0.24, "RPBE": 0.19}, "reaction_energy_eV": {"HSE06": 1.93, "HISS": 2.13, "r²SCAN": 1.87, "RPBE": 1.7}, "agreement_of_the_functionals": {"spread_of_the_barrier": "0.57 eV, or 26% of HSE06's barrier", "all_give_the_reaction_energy_one_sign": true}, "paths": {"HSE06": {"distance_along_it_angstrom": [0.0, 1.43, 2.86, 4.25, 5.45, 6.92, 8.62], "uncorrected_energy_eV": [0.0, 0.17, 1.73, 1.28, 1.27, 2.19, 1.93], "lengths_angstrom": {"Si94–Si101": [2.31, 2.32, 2.31, 2.31, 2.3, 2.59, 2.91], "Si94–H213": [3.18, 2.86, 1.64, 1.56, 1.56, 1.56, 1.66], "Si101–H213": [3.99, 3.6, 2.76, 3.17, 3.04, 1.74, 1.55], "Ge102–H213": [1.53, 1.53, 1.67, 1.83, 1.83, 2.38, 3.54]}}, "r²SCAN": {"distance_along_it_angstrom": [0.0, 1.22, 2.68, 3.45, 4.59, 5.55, 6.4], "uncorrected_energy_eV": [0.0, 1.29, 1.36, 1.36, 2.12, 1.95, 1.87], "lengths_angstrom": {"Si94–Si101": [2.31, 2.33, 2.31, 2.31, 2.58, 2.99, 2.94], "Si94–H213": [3.18, 2.11, 1.53, 1.56, 1.57, 1.61, 1.66], "Si101–H213": [3.98, 2.98, 2.92, 2.74, 1.74, 1.56, 1.55], "Ge102–H213": [1.53, 1.53, 1.79, 1.8, 2.41, 3.12, 3.51]}}}, "hydrogen's_vibrations_in_r²SCAN": {"moving_atoms_with_all_others_held": ["H213"], "harmonic_modes_per_cm": {"start": [584, 646, 2063], "top": [393, 903, 1705], "end": [478, 992, 1978]}, "note": "The top's unstable mode needs atoms that are held here, so it isn't among these, and the top's zero-point term keeps a mode too many.", "zero_point_energy_to_add_eV": {"barrier": {"H": -0.018, "D": -0.013}, "reverse_barrier": {"H": -0.028, "D": -0.02}, "reaction_energy": {"H": 0.01, "D": 0.007}}}, "rates": {"about": "Estimates as (kT/h) exp(−barrier/kT), with any zero-point term above, and with no entropy or tunnelling. They are for atoms that already lie as at that end, so the supply of a reactant isn't in them. A barrier under 0.15 eV has none, nor has a path with no top between its ends, or an end that is held or that lies over a dip. The isotope ratio is from the harmonic partition functions of the modes above. An error of 0.1 eV is a factor of 18 at 125 °C, and of 6 at 400 °C.", "forward at 125 °C": {"log10_per_second": {"HSE06": -14.6, "HISS": -18.0, "r²SCAN": -13.7, "RPBE": -10.8}, "spread_in_decades": 7.2, "rate_over_that_with_D_for_every_moving_H": 1.1}, "forward at 400 °C": {"log10_per_second": {"HSE06": -3.1, "HISS": -5.1, "r²SCAN": -2.6, "RPBE": -0.9}, "spread_in_decades": 4.2, "rate_over_that_with_D_for_every_moving_H": 1.1}, "reverse at 125 °C": {"log10_per_second": {"HSE06": 9.9, "HISS": 9.1, "r²SCAN": 10.2, "RPBE": 10.9}, "spread_in_decades": 1.8, "rate_over_that_with_D_for_every_moving_H": 1.2}, "reverse at 400 °C": {"log10_per_second": {"HSE06": 11.3, "HISS": 10.9, "r²SCAN": 11.6, "RPBE": 11.9}, "spread_in_decades": 1.0, "rate_over_that_with_D_for_every_moving_H": 1.1}}, "electrons_in_HSE06": {"gap of Si₀.₇₅Ge₀.₂₅, eV": 1.01, "start": {"iao_charges": {"H213": -0.04, "Ge102": -0.04, "Si94": -0.03, "Si101": 0.53}}, "top": {"iao_charges": {"H213": 0.01, "Ge102": -0.23, "Si94": 0.07, "Si101": 0.6}, "localised orbitals over the valence edge of Si₀.₇₅Ge₀.₂₅": [{"eV": -0.65, "spin": "both", "filling": 1.0, "largest_shares": {"Ge102": 0.27, "Ge91": 0.06, "Si105": 0.04}}]}, "end": {"iao_charges": {"H213": -0.1, "Ge102": -0.26, "Si94": 0.14, "Si101": 0.72}, "localised orbitals over the valence edge of Si₀.₇₅Ge₀.₂₅": [{"eV": -0.68, "spin": "both", "filling": 1.0, "largest_shares": {"Ge102": 0.26, "Si105": 0.05, "Si94": 0.04}}]}}, "ends_in_HSE06": {"start": [{"atom": "H213", "bonds_angstrom": {"Ge102": 1.535}}, {"atom": "Ge102", "bonds_angstrom": {"H213": 1.535, "Si105": 2.396, "Si94": 2.404, "Ge91": 2.467}, "bond_angles_degrees": [105.4, 105.4, 105.5, 106.7, 115.8, 117.1]}, {"atom": "Si94", "bonds_angstrom": {"Si101": 2.311, "Si85": 2.351, "Si86": 2.363, "Ge102": 2.404}, "bond_angles_degrees": [102.4, 104.6, 106.2, 112.5, 113.9, 116.0]}, {"atom": "Si101", "bonds_angstrom": {"O212": 1.656, "Si94": 2.311, "Si128": 2.321, "Ge93": 2.414}, "bond_angles_degrees": [98.1, 100.7, 108.9, 113.0, 114.1, 122.7]}], "end": [{"atom": "H213", "bonds_angstrom": {"Si101": 1.549, "Si94": 1.662}, "bond_angles_degrees": [129.8]}, {"atom": "Ge102", "bonds_angstrom": {"Si94": 2.428, "Si105": 2.461, "Ge91": 2.573}, "bond_angles_degrees": [83.4, 95.4, 104.1]}, {"atom": "Si94", "bonds_angstrom": {"H213": 1.662, "Si85": 2.373, "Si86": 2.388, "Ge102": 2.428}, "bond_angles_degrees": [83.5, 86.3, 105.3, 111.8, 118.5, 137.5]}, {"atom": "Si101", "bonds_angstrom": {"H213": 1.549, "O212": 1.632, "Si128": 2.317, "Ge93": 2.397}, "bond_angles_degrees": [85.3, 103.6, 105.5, 111.5, 117.6, 128.2]}]}, "near_atoms_in_HSE06_angstrom": {"start": {"H213": [2.86, 0.0, 0.59], "Si94": [0.38, -0.05, -1.4], "Si101": [-0.8, -1.48, -0.02], "O212": [0.43, -2.09, 0.91], "Ge102": [1.85, 1.07, 0.14], "Si128": [-2.45, -0.44, 1.23], "Si105": [0.82, 2.34, 1.9], "O143": [-0.36, 3.05, 1.07], "Si85": [-1.03, 1.34, -2.67], "O179": [-1.86, 0.08, 2.65], "Si86": [1.75, -1.47, -2.7], "O150": [0.14, 1.65, 3.21], "Si141": [0.92, -3.12, 2.05], "Ge93": [-2.23, -2.87, -1.37], "Ge91": [3.14, 2.67, -1.22], "O183": [-3.58, -1.57, 1.63], "Ge89": [3.16, -2.91, -1.4], "O151": [-0.43, -3.76, 2.66], "O209": [1.84, 3.49, 2.43], "Si77": [-2.36, -0.05, -4.07], "Si82": [-3.65, -1.46, -2.73], "Si80": [0.37, 2.59, -4.08], "Si78": [0.42, -2.9, -4.06], "O158": [3.95, 2.04, 2.28], "Si97": [5.1, -2.23, -0.19], "O195": [4.92, -2.37, 1.47], "O155": [5.32, -0.1, 2.37], "Si133": [5.44, 1.47, 2.39]}, "top, those over 0.1 Å from the start": {"H213": [0.0, 0.0, 0.0], "Si94": [0.55, 0.12, -1.46], "Ge102": [2.22, 0.8, 0.35], "Si105": [0.89, 2.26, 1.84], "O143": [-0.32, 2.98, 1.02]}, "end, those over 0.1 Å from the start": {"H213": [-0.49, -0.97, -1.2], "Si94": [0.65, 0.23, -1.41], "Si101": [-0.96, -1.69, 0.09], "Ge102": [2.15, 0.72, 0.43], "Ge93": [-2.32, -3.01, -1.37], "Ge91": [3.03, 2.54, -1.16]}}, "other_routes_in_r²SCAN": ["Its top lies 0.18 eV over the given one's."], "run_times": ["r²SCAN relaxation in our DFT code (212 atoms): 55 s on 16 vCPUs (AMD EPYC).", "r²SCAN single point with a search for lower states in our DFT code, 4 runs (212 atoms): 92 to 213 s each on 16 vCPUs (AMD EPYC, AMD EPYC 9755).", "sketches of the reaction's routes from a model of springs: 5 s on 2 vCPUs (Intel Xeon).", "searches for saddles and their ends with a learned potential, and not DFT (212 atoms): 16 s on one shared H100.", "r²SCAN single point in our DFT code, 3 runs (212 atoms): 44 to 65 s each on 16 vCPUs (AMD EPYC, AMD EPYC 9755, Intel Xeon).", "r²SCAN relaxation of a reaction's end in our DFT code, 6 runs (212 atoms): 56 to 184 s each on 16 vCPUs (AMD EPYC, Intel Xeon).", "r²SCAN elastic band in our DFT code, 2 runs (212 atoms): 822 to 884 s each on 16 vCPUs (Intel Xeon).", "HSE06 relaxation in our DFT code (212 atoms): 258 s on 16 vCPUs (AMD EPYC).", "HSE06 single point with a search for lower states in our DFT code (212 atoms): 30 s on one H200.", "HSE06 relaxation of a reaction's end in our DFT code (212 atoms): 208 s on 16 vCPUs (Intel Xeon).", "HSE06 relaxation of a reaction's end in our DFT code (212 atoms): 13 s on one H100.", "HSE06 elastic band in our DFT code (212 atoms): 6,031 s on 32 vCPUs (Intel Xeon).", "HSE06 single point with a search for lower states in our DFT code, 3 runs (212 atoms): 30 to 31 s each on one H100.", "HISS single point with a search for lower states in our DFT code, 3 runs (212 atoms): 44 to 48 s each on one H100.", "HISS single point with a search for lower states in our DFT code (212 atoms): 56 s on one H200.", "RPBE single point with a search for lower states in our DFT code, 4 runs (212 atoms): 64 to 107 s each on 16 vCPUs (AMD EPYC).", "r²SCAN displacements of hydrogen in our DFT code, 3 runs (212 atoms): 161 to 255 s each on 16 vCPUs (AMD EPYC, AMD EPYC 9755, Intel Xeon)."]}